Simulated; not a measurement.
{"formula": "GeO2", "space_group": "P4_2/mnm", "property": "a dopant's or impurity's charge states, levels and formation energy", "of": {"defect": "La on Ge's site"}, "series": ["Guests on Ge's site in GeO2 (P4_2/mnm)", "La on Ge's site in different crystals"], "results": {"r²SCAN": {"method": {"name": "r²SCAN supercell at one k-point, searched from several starting structures in PBEsol, corrected for its size, and set against HSE06's band edges, with the energies of the states that are stable or nearly so from a larger supercell of 234 atoms", "program": "VASP 6.6.1 for the supercells and the alignment of the band edges, and our DFT code for the host's permittivities, gap in HSE06 and competing phases, with our own scripts for the search, the relaxations and the size correction", "known_error": "As it's run here, 23 levels of single acceptors were 0.20 eV from measured ones on average, or 48% of their mean depth, and mostly too deep. It gave no value for 1 more, which may be the harder ones. The tests of the method as it's run here weren't blind: the calculation, and our rules for which values count, were refined after results on those cases had been seen, though nothing was fitted to them. With earlier builds and no larger supercell, a blind test missed our pass mark on 15 acceptors, whose depths were 0.20 eV from measured ones on average (75% of the mean depth), and mostly too large. Formation energies were checked only for 8 interstitial 3d metals in Si, and were 0.43 eV (16%) from measured ones on average, and mostly too low.", "formation_energies": "They are VASP's, all lowered by 0.28 eV, which is our DFT code's difference from it on single points at a charge of −1, each with its own elements. That is because VASP's PAW files here are lighter."}, "values": {"host_band_gap_in_HSE06_eV": 3.76, "stable_charges": [0, -1], "transition_levels": [{"charges": "0/-1", "above_valence_band_eV": 1.17, "below_conduction_band_eV": 2.59}], "formation_energy_with_fermi_level_at_valence_band_top_eV": {"0": 1.67, "-1": 2.84}, "formation_energy_with_fermi_level_in_mid_gap_eV": 0.97, "growth_for_these_energies": {"chemical_potentials_from_elements_at_0_K_eV": {"La": 0.0, "Ge": 0.0}}, "unpaired_electrons": {"0": 1, "-1": 0}, "capture_of_a_carrier": {"charge_before": 0, "captures": "electron", "zero_phonon_line_eV": 2.59, "relaxation_energy_eV": 0.68, "mean_phonon_energy_meV": 68, "huang_rhys_factor": 10.0, "classical_barrier_to_nonradiative_capture_eV": 1.35, "emission_peak_if_radiative_eV": 1.91, "emission_width_at_300_K_eV": 0.54}}, "bader_charges": {"method": "Bader's partition of r²SCAN's density in our DFT code, on VASP's structures and spins, in units of e. They are usually much smaller than formal charges.", "by_the_cell's_charge": {"0": {"guest": 2.17, "atom_that_it_replaces": 2.61, "nearest_neighbours": [{"element": "O", "count": 6, "mean_charge": -1.25, "in_the_perfect_crystal": -1.3}]}, "−1": {"guest": 2.13, "atom_that_it_replaces": 2.61, "nearest_neighbours": [{"element": "O", "count": 6, "mean_charge": -1.33, "in_the_perfect_crystal": -1.3}]}}}, "second_code": {"method": "Our DFT code repeated the stable states in r²SCAN as single points on VASP's structures and spins, with its own PAW files and its own energies of the elements. It then searched each for a lower electronic state, with the spin free and the atoms held. The structures, the band edges, any change in a larger supercell and any hydrogen-like estimate are taken from the first calculation, so those aren't checked.", "levels_above_valence_band": {"(0/−1)": {"VASP_eV": 1.17, "dft_eV": 1.13, "difference_as_percent_of_the_gap": -1.0}}, "formation_energy_from_the_elements_in_mid_gap": {"dft_eV": 0.97, "difference_as_percent": -22.2}, "search_by_charge": {"0": "It found no state more than 0.05 eV lower.", "−1": "It found no state more than 0.05 eV lower."}}, "g0w0": {"method": "Our DFT code ran G₀W₀ from r²SCAN, without spin–orbit coupling, on the host's own cell, with a k-mesh of 5×3×3, and on the defect's closed shells, with the supercell's 96 sites and one k-point. A closed shell's quasiparticle gives the level with the atoms held, and our own code corrects that for the cell's size, taking its charge as a point. VASP's energy of the relaxation that follows is added where an electron leaves, and subtracted where one arrives. A level that takes several electrons at once is the mean of its steps. These levels weren't converged in the cell's size or checked against measurements, and a d or f level can depend strongly on the functional from which G₀W₀ starts.", "host's_gap_eV": 4.47, "levels": {"(0/−1)": {"r²SCAN's_level_as_percent_of_HSE06's_gap": 31, "G₀W₀'s_level_above_its_valence_band_eV": 0.84, "as_percent_of_its_gap": 19, "steps": [{"from_charge": -1, "to_charge": 0, "G₀W₀'s_level_with_the_atoms_held_eV": 0.41, "r²SCAN's_relaxation_energy_eV": 0.47, "change_in_a_larger_supercell_eV": -0.04}]}}}}, "HSE06": {"method": {"name": "HSE06 supercell at one k-point, with the atoms relaxed from where r²SCAN left them after a search in PBEsol, and also from where the other hybrid did, and corrected for its size, with r²SCAN's changes of energy in a larger supercell of 234 atoms", "program": "Our DFT code, after the semilocal runs in VASP 6.6.1, with our own scripts for the search, the relaxations and the size correction", "known_error": "As it's run here, 22 levels of single acceptors were 0.12 eV from measured ones on average, or 29% of their mean depth. It gave no value for 2 more, which may be the harder ones. The tests of the method as it's run here weren't blind: the calculation, and our rules for which values count, were refined after results on those cases had been seen, though nothing was fitted to them."}, "values": {"host_band_gap_eV": 3.78, "stable_charges": [0, -1], "further_charges_may_be_stable": true, "transition_levels": [{"charges": "0/-1", "above_valence_band_eV": 0.76, "below_conduction_band_eV": 3.01}], "capture_of_a_carrier": {"charge_before": 0, "captures": "electron", "zero_phonon_line_eV": 3.01, "relaxation_energy_eV": 1.45, "mean_phonon_energy_meV": 71, "huang_rhys_factor": 20.4, "classical_barrier_to_nonradiative_capture_eV": 0.42, "emission_peak_if_radiative_eV": 1.56, "emission_width_at_300_K_eV": 0.81}}}, "DD-RSH-CAM": {"method": {"name": "DD-RSH-CAM supercell at one k-point, with the atoms relaxed from where r²SCAN left them after a search in PBEsol, and also from where the other hybrid did, and corrected for its size, with r²SCAN's changes of energy in a larger supercell of 234 atoms", "program": "Our DFT code, after the semilocal runs in VASP 6.6.1, with our own scripts for the search, the relaxations and the size correction", "known_error": "As it's run here, 20 levels of single acceptors were 0.53 eV from measured ones on average, or 122% of their mean depth, and mostly too deep. We count that as a miss. It gave no value for 4 more, which may be the harder ones. The tests of the method as it's run here weren't blind: the calculation, and our rules for which values count, were refined after results on those cases had been seen, though nothing was fitted to them."}, "values": {"host_band_gap_eV": 5.19, "stable_charges": [1, 0, -1], "transition_levels": [{"charges": "+1/0", "above_valence_band_eV": 1.38, "below_conduction_band_eV": 3.81}, {"charges": "0/-1", "above_valence_band_eV": 1.7, "below_conduction_band_eV": 3.49}], "capture_of_a_carrier": {"charge_before": 0, "captures": "electron", "zero_phonon_line_eV": 3.49, "relaxation_energy_eV": 1.62, "mean_phonon_energy_meV": 74, "huang_rhys_factor": 22.0, "classical_barrier_to_nonradiative_capture_eV": 0.54, "emission_peak_if_radiative_eV": 1.87, "emission_width_at_300_K_eV": 0.86}}}}, "formation_energy_from_the_elements_in_mid_gap": {"about": "The guest comes from its element at 0 K, and any atom that it replaces returns to its own, so no compound limits their chemical potentials. The Fermi level is in the middle of HSE06's gap, and each method has its own lowest charge there. The elements have r²SCAN's structures and magnetic orders in each method, but for weak moments and moves worth under 0.05 eV, and any change that r²SCAN found in a larger supercell is added in each. Unless it's noted otherwise, the r²SCAN and rev-vdW-DF2 values are VASP's, shifted by our DFT code's difference from it on single points in r²SCAN. The HSE06 value comes from the same code and supercells as its levels, with no dispersion forces. The rev-vdW-DF2 value comes from single points in VASP on r²SCAN's structures and spins, at each charge within 0.5 eV of the lowest in r²SCAN. HSE06's and rev-vdW-DF2's formation energies haven't been checked against measurements. HSE06's value rests on elemental La, and a hybrid is poorly suited to a metal with partly filled d bands. The shift of VASP's values is 0.28 eV downwards.", "r²SCAN": {"program": "VASP, shifted towards our DFT code", "charge": -1, "energy_eV": 0.97}, "HSE06": {"program": "our DFT code", "charge": -1, "energy_eV": 0.77, "by_charge_with_fermi_level_at_valence_band_top_eV": {"0": 1.89, "−1": 2.65}}, "rev-vdW-DF2": {"program": "VASP, shifted towards our DFT code", "charge": -1, "energy_eV": 1.39}, "agreement": {"on_the_sign": "they agree", "spread_eV": 0.62, "spread_as_percent_of_the_mean_size": 59}}, "explaining_quantities": {"about": "These are for the first supercell, and the charges that came out stable, except those whose energy is only an estimate. Each functional relaxes from the last one's structure, and stops once it's predicted to gain under 8 meV more (16 in r²SCAN, after its first step), so distances may be a few hundredths of an Å off its own minimum, or still the last one's. One k-point can split bonds that should be equal, by as much as 6% for a soft centre in a narrow gap, and so a splitting of that size doesn't show a real distortion. A guest's move off its site may be false too. Orbitals are Kohn–Sham ones at the supercell's one k-point, which misses the band edges, and count from that functional's own valence-band top with no correction for the cell's charge, so they aren't transition levels. The nearest atoms needn't all be bonded.", "host_band_edges_on_r²SCAN's_structure_with_the_mean_potentials_aligned": {"r²SCAN": {"valence_band_top_eV": 0.0, "conduction_band_bottom_eV": 2.48}, "HSE06": {"valence_band_top_eV": -0.94, "conduction_band_bottom_eV": 2.82}}, "host_static_permittivity_in_r²SCAN_principal_values": [10.5, 14.3, 14.3], "r²SCAN": {"moments_and_shares": "within VASP's atomic spheres", "nearest_atoms_of_the_replaced_atom_Å": {"O": [1.88, 1.88, 1.88, 1.88, 1.9, 1.9]}, "by_charge": {"0": {"nearest_atoms_Å": {"O": [2.12, 2.12, 2.18, 2.22, 2.33, 2.33]}, "guest_off_its_site_Å": 0.48, "largest_move_of_a_host_atom_Å": 0.52, "the_cell's_moment_μB": 1, "moment_on_the_guest_μB": 0.08, "highest_filled_orbital": {"eV": -0.13, "percent_on_the_guest": 1}, "lowest_empty_orbital": {"eV": 0.2, "percent_on_the_guest": 14}}, "-1": {"nearest_atoms_Å": {"O": [2.16, 2.16, 2.18, 2.22, 2.33, 2.33]}, "guest_off_its_site_Å": 0.42, "largest_move_of_a_host_atom_Å": 0.52, "the_cell's_moment_μB": 0, "highest_filled_orbital": {"eV": 0.15, "percent_on_the_guest": 13}, "lowest_empty_orbital": {"eV": 3.64, "percent_on_the_guest": 0}}}}, "HSE06": {"moments_and_shares": "Hirshfeld's and Voronoi's, in our DFT code", "nearest_atoms_of_the_replaced_atom_Å": {"O": [1.88, 1.88, 1.88, 1.88, 1.91, 1.91]}, "by_charge": {"+1": {"is_settled": false, "nearest_atoms_Å": {"O": [2.2, 2.2, 2.2, 2.23, 2.31, 2.31]}, "guest_off_its_site_Å": 0.47, "largest_move_of_a_host_atom_Å": 0.63, "the_cell's_moment_μB": 0, "highest_filled_orbital": {"eV": -0.19, "percent_on_the_guest": 0}, "lowest_empty_orbital": {"eV": 1.87, "percent_on_the_guest": 5}}, "0": {"nearest_atoms_Å": {"O": [2.16, 2.18, 2.2, 2.24, 2.31, 2.36]}, "guest_off_its_site_Å": 0.45, "largest_move_of_a_host_atom_Å": 0.67, "the_cell's_moment_μB": 1, "moment_on_the_guest_μB": 0.06, "highest_filled_orbital": {"eV": -0.13, "percent_on_the_guest": 1}, "lowest_empty_orbital": {"eV": 1.93, "percent_on_the_guest": 6}}, "-1": {"nearest_atoms_Å": {"O": [2.16, 2.16, 2.2, 2.23, 2.33, 2.33]}, "guest_off_its_site_Å": 0.37, "largest_move_of_a_host_atom_Å": 0.5, "the_cell's_moment_μB": 0, "highest_filled_orbital": {"eV": 0.13, "percent_on_the_guest": 10}, "lowest_empty_orbital": {"eV": 4.98, "percent_on_the_guest": 0}}}}, "DD-RSH-CAM": {"moments_and_shares": "Hirshfeld's and Voronoi's, in our DFT code", "nearest_atoms_of_the_replaced_atom_Å": {"O": [1.87, 1.87, 1.87, 1.87, 1.92, 1.92]}, "by_charge": {"+1": {"nearest_atoms_Å": {"O": [2.22, 2.22, 2.23, 2.23, 2.31, 2.32]}, "guest_off_its_site_Å": 0.43, "largest_move_of_a_host_atom_Å": 0.65, "the_cell's_moment_μB": 0, "highest_filled_orbital": {"eV": -0.17, "percent_on_the_guest": 0}, "lowest_empty_orbital": {"eV": 3.93, "percent_on_the_guest": 6}}, "0": {"nearest_atoms_Å": {"O": [2.14, 2.19, 2.2, 2.24, 2.31, 2.33]}, "guest_off_its_site_Å": 0.41, "largest_move_of_a_host_atom_Å": 0.64, "the_cell's_moment_μB": 1, "moment_on_the_guest_μB": 0.05, "highest_filled_orbital": {"eV": -0.12, "percent_on_the_guest": 2}, "lowest_empty_orbital": {"eV": 3.89, "percent_on_the_guest": 7}}, "-1": {"nearest_atoms_Å": {"O": [2.17, 2.17, 2.2, 2.23, 2.32, 2.32]}, "guest_off_its_site_Å": 0.32, "largest_move_of_a_host_atom_Å": 0.49, "the_cell's_moment_μB": 0, "highest_filled_orbital": {"eV": 0.2, "percent_on_the_guest": 11}, "lowest_empty_orbital": {"eV": 6.52, "percent_on_the_guest": 0}}}}}, "structure": {"host": {"relaxed_in": "r²SCAN", "relaxed_by": "our DFT code", "cell": {"a": 4.412, "c": 2.87}, "sites": [["Ge", "2a", 0, 0, 0], ["O", "4f", 0.3061, 0.3061, 0]], "starting_structure": "a measured one from the Crystallography Open Database"}, "defect_in_r²SCAN": {"supercell_vectors_Å": [[0.0, 8.823, -5.74], [8.823, 0.0, -5.74], [-8.823, 0.0, -5.74]], "the_16_nearest_atoms_from_the_guest_by_charge_Å": {"0": [["O", -0.53, 0.81, 1.89], ["O", -0.52, 0.82, -1.89], ["O", -1.03, -1.92, 0.0], ["O", 1.92, 1.12, 0.0], ["O", 1.25, -1.17, 1.58], ["O", 1.25, -1.17, -1.58], ["O", -2.58, 1.0, 0.0], ["O", -0.95, 2.71, 0.0], ["Ge", 0.43, -0.33, -2.97], ["Ge", 0.43, -0.33, 2.97], ["Ge", -1.93, 2.02, -1.49], ["Ge", -1.93, 2.02, 1.49], ["O", -0.98, -1.66, -2.87], ["O", -0.97, -1.66, 2.87], ["Ge", -1.87, -2.59, -1.45], ["Ge", -1.87, -2.59, 1.45]], "-1": [["O", -0.62, 0.83, -1.9], ["O", -0.62, 0.82, 1.9], ["O", -1.1, -1.88, 0.0], ["O", 1.89, 1.16, 0.0], ["O", 1.23, -1.14, -1.62], ["O", 1.23, -1.14, 1.62], ["O", -2.63, 1.04, 0.0], ["O", -0.99, 2.75, 0.0], ["Ge", 0.36, -0.27, -2.95], ["Ge", 0.36, -0.27, 2.96], ["Ge", -1.94, 2.03, -1.5], ["Ge", -1.94, 2.03, 1.5], ["O", -1.03, -1.63, -2.88], ["O", -1.03, -1.63, 2.88], ["Ge", -1.92, -2.55, -1.45], ["Ge", -1.92, -2.55, 1.45]]}}}, "notes": {"on all the methods": ["Charges from +1 to −1 were calculated, in a supercell of 96 atoms whose images lie 10.5 Å apart. There, at one mean-value k-point, away from Γ, VASP relaxed 23 defect structures with PBEsol, and then, with r²SCAN, the best at each charge that the defect held. A relaxation stops, often at its first step in the second functional, once it is predicted to gain under 4 meV more in the first or 8 meV in the second (16 after its first step), and that gain is counted. One that runs out of steps may have up to 50 meV left. The size correction (after Kumagai and Oba) uses a static permittivity of 10.5 to 14.3 by axis. Of the structures in PBEsol, 8 began from random distortions, at charges of 0 and −1. Where PBEsol left other forms near the best there, the lowest few were relaxed in r²SCAN too. That stage found no clearly lower state that is counted.", "Only the nearest neighbours are listed, so longer bonds may be left out.", "Every value leaves out spin–orbit coupling, which in r²SCAN hardly changes the host's gap.", "The host was relaxed with its symmetry kept. On a coarser k-mesh that both codes took, VASP's gap with the supercell's PAW files differs from our DFT code's in HSE06 by −0.042 eV (−1.1%), and in DD-RSH-CAM by −0.134 eV (−2.6%). The conduction-band bottom is set by our DFT code's gap, so depths below it from VASP's cells would change by as much against VASP's own.", "DD-RSH-CAM's share of exact exchange comes from the electronic permittivity in r²SCAN, and wasn't made self-consistent. Fitted to the screening in the random-phase approximation on r²SCAN's bands, its inverse range is 1.53 Å⁻¹.", "The search can still miss a lower structure. In 91 settled defects of a random sample, twelve further random starting structures at each charge that they held lowered the least energy at some Fermi level by over 0.1 eV in 11, in r²SCAN's first supercell. The median of those falls was 0.4 eV (17% of the gap), and the largest 1.9 eV. Counting unstable charges too, 27 of 424 states fell by over 0.1 eV. This record's values include no such further random structures.", "To scale any error here, 0.1 eV is 2.7% of this crystal's gap in HSE06. The tests and other runs of ours that the methods' notes cite mostly used earlier builds of the programs."], "on r²SCAN": ["Aligned by the mean electrostatic potential, HSE06's valence-band top lies 0.94 eV below r²SCAN's, and its conduction-band bottom 0.34 eV above r²SCAN's, whose gap is 2.48 eV with the supercell's settings. Unless it is said below, a deep level stays put while those edges move, so its depth changes by that edge's shift.", "With r²SCAN, VASP also relaxed the states that are stable or nearly so in a larger supercell, of 234 atoms whose images lie 13.5 Å apart, and corrected them likewise. That changed their energies by −0.29 eV at 0, −0.21 eV at 0 with the hole trapped, −0.26 eV at 0 with the hole trapped in another way and −0.32 eV at −1. The results include those changes, while the structures and the relaxation that follows a capture are the first cell's. Any other charge takes the change of the nearest one that was repeated without a trapped carrier. Counting from the valence-band top, the first cell alone gave (0/−1) at 1.23 eV. A still larger cell might move the formation energy by up to as much again, either way.", "At a charge of −1, it has 6 O at 2.16 to 2.33 Å, where Ge had 6 O at 1.88 to 1.91 Å, and lies 0.4 Å off the site. At a charge of 0, with one unpaired electron and 48% of the atoms' spin on two O, it has 6 O at 2.12 to 2.33 Å, where Ge had 6 O at 1.88 to 1.91 Å, and lies 0.5 Å off the site.", "At a charge of 0 the defect can capture an electron from the conduction-band bottom, which frees 2.59 eV. The atoms then move, by 1.3 amu^½ Å in mass-weighted distance, and give 0.68 eV to phonons, so the emission peaks at 1.91 eV. Of that relaxation, 0.34 eV is the correction for the cell's size, mostly for the ions' polarisation beyond it. The motion and its forces are only those within the cell. By the forces that set off that motion, the phonons' mean energy is 68 meV, and so the Huang–Rhys factor is 10.0. That makes the band 0.50 eV wide at half its height in the cold, and 0.54 eV at 300 K. The two states' parabolas cross 1.3 eV up, which is the classical barrier to capture without light. Any error in HSE06's gap passes into these energies. Stiff modes rule the phonons' mean energy, so the Huang–Rhys factor is a lower bound. In our tests of an earlier version of this method in GaN, emission peaks were 0.15 to 0.9 eV too low, or 4 to 26% of its gap.", "Where La has a partly filled d or f shell, its levels are less sure, since r²SCAN misplaces such a shell.", "With the Fermi level at the valence-band top, the formation energy is 2.97 eV at a charge of +1. By these runs that charge is never stable, and in a larger cell the defect may not keep it.", "The supercell's shape and volume were held, and the strain around this La reaches its images, so the formation energies may be too high or too low.", "HSE06 often makes so wide a gap too narrow, by a few tenths of an eV or, in the widest, by over 2 eV, so levels may lie further from one edge or both than is given, and one just inside the true gap may be missed. The edges' error also passes into the formation energies of charged states, and of those with a shallow or localised carrier.", "The formation energies count from the elements at 0 K, and not from a real growth, since a compound that limits that is held out so that predictions can be checked on it. So they don't tell how readily the defect forms, and may be below zero."], "on HSE06": ["Our DFT code then relaxed the perfect cell and five of the defect's structures in HSE06, on the same lattice. The perfect cell's atoms moved by up to 0.01 Å, which gained 0.04 eV, and the defect's structures were given the same moves beforehand. The valence-band top and the gap of 3.78 eV are HSE06's by our DFT code for the crystal's own cell, whose atoms were relaxed likewise, but on a k-mesh and with its symmetry kept. That widened the gap by 0.02 eV.", "A charge of +1 isn't counted, since its last carriers may belong to the host, and stay near the defect only in so small a cell. But it may be a real state of the defect.", "At each structure's end our DFT code searched for a lower electronic state, with the net spin free. The atoms were held in that search, so it can miss a state that is lower only once they have moved. At a charge of +1 the state that counts is that search's, with opposed moments and no net spin, and lies 0.84 eV below the state with no net spin from which the search began, which is part of its gain on relaxing.", "At a charge of +1 the defect was also relaxed from the structure and spin that it has in DD-RSH-CAM, which gave no clearly lower state that it holds tightly.", "With r²SCAN, VASP also relaxed the states that are stable or nearly so in a larger supercell, of 234 atoms whose images lie 13.5 Å apart, and corrected them likewise. That changed their energies by −0.29 eV at 0 and −0.32 eV at −1. HSE06 wasn't run in that cell, and its energies at those charges are given the same changes. Any other charge takes the change of the nearest one that was repeated without a trapped carrier. Where its own hole is spread and not trapped, that state takes the change of the one without it.", "As the Fermi level rises through the gap, the defect's charge seems to go from +1 to 0, then −1. (+1/0) isn't settled, and came out 0.41 eV above the valence-band top and 3.36 eV below the conduction-band bottom. (0/−1) lies 0.76 eV above the valence-band top and 3.01 eV below the conduction-band bottom.", "Counting from the valence-band top, the study from r²SCAN's energies, in HSE06's gap of 3.76 eV on r²SCAN's structure, has (0/−1) at 1.17 eV.", "At a charge of −1, it has 6 O at 2.16 to 2.33 Å, where Ge had 6 O at 1.87 to 1.92 Å, and lies 0.4 Å off the site. At a charge of 0, with one unpaired electron and 82% of the atoms' spin on two O, it has 6 O at 2.16 to 2.36 Å, where Ge had 6 O at 1.87 to 1.92 Å, and lies 0.5 Å off the site. At a charge of +1, it has 6 O at 2.20 to 2.31 Å, where Ge had 6 O at 1.87 to 1.92 Å, and lies 0.5 Å off the site.", "The defect's own relaxation in HSE06 gained 1.03 eV at +1, 0.05 eV at 0 and 0.05 eV at −1.", "At a charge of 0 the defect can capture an electron from the conduction-band bottom, which frees 3.01 eV. The atoms then move, by 2.6 amu^½ Å in mass-weighted distance, and give 1.45 eV to phonons, so the emission peaks at 1.56 eV. Of that relaxation, 0.32 eV is the correction for the cell's size, mostly for the ions' polarisation beyond it. The motion and its forces are only those within the cell. By the forces that set off that motion, the phonons' mean energy is 71 meV, and so the Huang–Rhys factor is 20. That makes the band 0.76 eV wide at half its height in the cold, and 0.81 eV at 300 K. The two states' parabolas cross 0.42 eV up, which is the classical barrier to capture without light. Any error in HSE06's gap passes into these energies. Stiff modes rule the phonons' mean energy, so the Huang–Rhys factor is a lower bound. This hybrid's light, as it's calculated here, wasn't checked against measurement.", "Where La has a partly filled d or f shell, its levels are less sure, since its starting structures and spins come from semilocal functionals, and a hybrid too can misplace such a shell.", "HSE06 often makes so wide a gap too narrow, by a few tenths of an eV or, in the widest, by over 2 eV, so levels may lie further from one edge or both than is given, and one just inside the true gap may be missed.", "The search can miss holes that are trapped on separate anions, and the hybrid was given a further start for them only where its notes say so, on one choice of atoms. So a state with several holes may lie lower than any here, by some tenths of an eV or more, which would move or add levels on the valence band's side.", "This La has no valence electron left to give once the defect's charge is −1, so at +1 the further holes are on the host's atoms."], "on DD-RSH-CAM": ["Our DFT code then relaxed the perfect cell and five of the defect's structures in DD-RSH-CAM, on the same lattice. The perfect cell's atoms moved by up to 0.01 Å, which gained 0.12 eV, and the defect's structures were given the same moves beforehand. The valence-band top and the gap of 5.19 eV are DD-RSH-CAM's by our DFT code for the crystal's own cell, whose atoms were relaxed likewise, but on a k-mesh and with its symmetry kept. That widened the gap by 0.04 eV. DD-RSH-CAM's share of exact exchange falls from 100% at short range to 25% at long range, which is the inverse of the crystal's electronic permittivity, and is half way between at 0.3 Å.", "The study in r²SCAN doesn't give +1 as a stable charge. In the hybrid, our test of the orbitals doesn't show the last carriers there to be the band's own. They may still lie largely on the host's atoms, so that charge is less sure.", "At each structure's end our DFT code searched for a lower electronic state, with the net spin free. The atoms were held in that search, so it can miss a state that is lower only once they have moved. At a charge of +1 the state that counts is that search's, with opposed moments and no net spin, and lies 1.54 eV below the state with no net spin from which the search began, which is part of its gain on relaxing.", "At a charge of +1 the defect was also relaxed from the structure and spin that it has in HSE06, which gave no clearly lower state that it holds tightly.", "With r²SCAN, VASP also relaxed the states that are stable or nearly so in a larger supercell, of 234 atoms whose images lie 13.5 Å apart, and corrected them likewise. That changed their energies by −0.29 eV at 0 and −0.32 eV at −1. DD-RSH-CAM wasn't run in that cell, and its energies at those charges are given the same changes. Any other charge takes the change of the nearest one that was repeated without a trapped carrier. Where its own hole is spread and not trapped, that state takes the change of the one without it.", "As the Fermi level rises through the gap, the defect's charge goes from +1 to 0, then −1. (+1/0) lies 1.38 eV above the valence-band top and 3.81 eV below the conduction-band bottom. (0/−1) lies 1.70 eV above the valence-band top and 3.49 eV below the conduction-band bottom.", "Counting from the valence-band top, the study from r²SCAN's energies, in HSE06's gap of 3.8 eV, has (0/−1) at 1.17 eV. That puts (0/−1) 2.59 eV below HSE06's conduction-band bottom.", "At a charge of −1, it has 6 O at 2.17 to 2.32 Å, where Ge had 6 O at 1.87 to 1.92 Å, and lies 0.3 Å off the site. At a charge of 0, with one unpaired electron and 87% of the atoms' spin on two O, it has 6 O at 2.14 to 2.33 Å, where Ge had 6 O at 1.87 to 1.92 Å, and lies 0.4 Å off the site. At a charge of +1, it has 6 O at 2.22 to 2.32 Å, where Ge had 6 O at 1.87 to 1.92 Å, and lies 0.4 Å off the site.", "The defect's own relaxation in DD-RSH-CAM gained 2.08 eV at +1, 0.15 eV at 0 and 0.13 eV at −1.", "At a charge of 0 the defect can capture an electron from the conduction-band bottom, which frees 3.49 eV. The atoms then move, by 2.7 amu^½ Å in mass-weighted distance, and give 1.62 eV to phonons, so the emission peaks at 1.87 eV. Of that relaxation, 0.33 eV is the correction for the cell's size, mostly for the ions' polarisation beyond it. The motion and its forces are only those within the cell. By the forces that set off that motion, the phonons' mean energy is 74 meV, and so the Huang–Rhys factor is 22. That makes the band 0.81 eV wide at half its height in the cold, and 0.86 eV at 300 K. The two states' parabolas cross 0.54 eV up, which is the classical barrier to capture without light. Any error in DD-RSH-CAM's gap passes into these energies. Stiff modes rule the phonons' mean energy, so the Huang–Rhys factor is a lower bound. This hybrid's light, as it's calculated here, wasn't checked against measurement.", "Where La has a partly filled d or f shell, its levels are less sure, since its starting structures and spins come from semilocal functionals, and a hybrid too can misplace such a shell.", "In our tests on oxides of Zn, Cd or main-group metals, DD-RSH-CAM's gap was usually wider than the measured one, in nine of them by 0.7 eV on average. So this gap may be too wide, and levels may lie nearer one edge or both than is given.", "The search can miss holes that are trapped on separate anions, and the hybrid was given a further start for them only where its notes say so, on one choice of atoms. So a state with several holes may lie lower than any here, by some tenths of an eV or more, which would move or add levels on the valence band's side.", "This La has no valence electron left to give once the defect's charge is −1, so at +1 the further holes are on the host's atoms."]}, "run_times": ["HSE06 single point, with a search for lower states, in our DFT code, 2 runs (96 atoms): 305 to 311 s each on 8 vCPUs (AMD EPYC, Intel Xeon).", "HSE06 relaxation, with a search for lower states, in our DFT code, 6 runs (96 atoms): 208 to 4,443 s each on 8 vCPUs (AMD EPYC, Intel Xeon).", "HSE06 band edges of the host in our DFT code (6 atoms): 5 s on 16 vCPUs (AMD EPYC).", "HSE06 relaxation of the host's own cell in our DFT code (6 atoms): 18 s on 8 vCPUs (AMD EPYC).", "HSE06 band edges of the host in our DFT code (6 atoms): 11 s on 8 vCPUs (AMD EPYC).", "DD-RSH-CAM single point, with a search for lower states, in our DFT code, 2 runs (96 atoms): 430 to 600 s each on 8 vCPUs (AMD EPYC, Intel Xeon).", "DD-RSH-CAM relaxation, with a search for lower states, in our DFT code, 6 runs (96 atoms): 293 to 11,531 s each on 8 vCPUs (AMD EPYC, Intel Xeon).", "DD-RSH-CAM band edges of the host in our DFT code (6 atoms): 8 s on 16 vCPUs (AMD EPYC).", "DD-RSH-CAM relaxation of the host's own cell in our DFT code (6 atoms): 23 s on 8 vCPUs (AMD EPYC).", "DD-RSH-CAM band edges of the host in our DFT code (6 atoms): 26 s on 8 vCPUs (AMD EPYC).", "HSE06 single point of a reference in our DFT code, 2 runs (2 to 4 atoms): 20 to 67 s each on 8 vCPUs (AMD EPYC).", "r²SCAN single point, with a search for lower states, in our DFT code, 3 runs (96 atoms): 49 to 106 s each on 8 vCPUs (AMD EPYC).", "r²SCAN single point of a reference in our DFT code, 2 runs (2 to 4 atoms): 4 to 5 s each on 8 vCPUs (AMD EPYC).", "G₀W₀ of the host in our DFT code (6 atoms): 15 s on 16 vCPUs (Intel Xeon).", "G₀W₀ of a doped supercell in our DFT code (96 atoms): 60 s on 16 vCPUs (AMD EPYC)."]}